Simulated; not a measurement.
{"formula": "Sc3WFe8", "space_group": "R3m", "property": "relaxed structure and formation energy", "method": {"name": "r²SCAN", "program": "dft", "known_error": "On magnetic metals in our tests, it missed measured formation enthalpies by 0.08 eV per atom and volumes by 2% on average. Its competing phases and elements may have used any of our builds. Put on one zero, their energies agreed within 0.13 meV per atom in nine of ten, but about one magnetic run in fifty ended in another state."}, "notes": ["A learned potential took the relaxation's first steps, and DFT finished it. No distortion of lower symmetry was looked for, except any that an order of spins or orbitals brings, so the crystal may be unstable against one.", "The values with spin–orbit coupling rest on a further run, with no atom moved and the spins started along c. All the others leave it out.", "The hull is built from a list of measured and predicted phases of these elements, in the same method. Most of those were relaxed by a learned potential and then loosely by DFT, which in a few left the potential's cell as it was.", "In our tests the cohesive energies of 22 transition metals missed by 0.4 eV per atom on average, and a compound carries its elements' errors in proportion.", "The states at the Fermi level are averaged over about 0.1 eV.", "A label such as Sc1 counts that element's sites, in the structure's order.", "The formation energy is relative to hcp Sc (ferromagnetic in r²SCAN, unlike the real metal; the moments lower that metal by about 40 meV per Sc atom), bcc W and ferromagnetic bcc Fe.", "Our list of phases has no other structure of this formula, so none was compared.", "r²SCAN puts the magnetic metals Cr, Fe and Co too low in energy beside many of their compounds, so one that has been made can seem unstable, most of all where that element is among its competing phases. In our tests, the formation energies of CoSb, Co₂P, Zr₂Co, HfCo₂, FeGe, FeSi and Cr₃Si lay about 0.1 to 0.2 eV per atom above measured ones, but those of Pt's alloys with Cr or Fe (CrPt₃, FePt, FePt₃ and Fe₃Pt) lay about as far below.", "The magnetic orders were compared without spin–orbit coupling, which is strong on W, and can change which is lowest.", "r²SCAN can give a metal moments that are too large, or that the real one lacks, and can choose the wrong order."], "structure": {"cell": {"a": 4.922, "c": 24.1}, "sites": [["Sc", "3a", 0, 0, 0], ["Sc", "3a", 0, 0, 0.1255], ["Sc", "3a", 0, 0, 0.5012], ["W", "3a", 0, 0, 0.6252], ["Fe", "3a", 0, 0, 0.3126], ["Fe", "3a", 0, 0, 0.8129], ["Fe", "9b", 0.1657, 0.8343, 0.898], ["Fe", "9b", 0.1674, 0.8326, 0.3942]], "relaxed_in": "r²SCAN", "before_relaxation": {"source": "a calculated one from the Alexandria database", "space_group": "R3m", "cell": {"a": 4.875, "c": 23.905}, "sites": [["Sc", "3a", 0, 0, 0], ["Sc", "3a", 0, 0, 0.1256], ["Sc", "3a", 0, 0, 0.5008], ["W", "3a", 0, 0, 0.6249], ["Fe", "3a", 0, 0, 0.3126], ["Fe", "3a", 0, 0, 0.8127], ["Fe", "9b", 0.1656, 0.8344, 0.8983], ["Fe", "9b", 0.1679, 0.8321, 0.3941]]}}, "values": {"formation_energy_eV_per_atom": -0.063, "energy_above_hull_meV_per_atom": 61, "cohesive_energy_eV_per_atom": 4.84, "band_gap_eV": 0.0, "states_at_fermi_level_per_eV_per_atom": 0.55, "unenhanced_sommerfeld_coefficient_mJ_per_K2_per_mol_of_atoms": 1.29, "density_g_per_cm3": 7.54, "volume_Å3_per_atom": 14.04, "magnetic_order": "ferrimagnetic", "kind_of_order_is_decided_in_this_method": true, "net_moment_μB_per_formula_unit": 14.72, "formation_energy_with_spin_orbit_eV_per_atom": -0.062, "band_gap_with_spin_orbit_eV": 0.0, "states_at_fermi_level_with_spin_orbit_per_eV_per_atom": 0.54, "dimensions_of_bonding": 3, "is_polar": true, "nearest_neighbours_Å": {"Fe–Fe": 2.42, "Sc–Fe": 2.83, "W–Fe": 2.84}, "neighbours": {"Sc1": "12 Fe (3 at 2.83, 6 at 2.86 and 3 at 2.89 Å), 3 W at 3.01 Å and 1 Sc at 3.03 Å", "Sc2": "12 Fe (3 at 2.89, 6 at 2.91 and 3 at 2.92 Å) and 4 Sc (3 at 3.02 and 1 at 3.03 Å)", "Sc3": "12 Fe (3 at 2.89, 6 at 2.90 and 3 at 2.95 Å), 1 W at 2.99 Å and 3 Sc at 3.02 Å", "W": "12 Fe (3 at 2.84, 6 at 2.86 and 3 at 2.89 Å) and 4 Sc (1 at 2.99 and 3 at 3.01 Å)", "Fe1": "6 Fe (3 at 2.42 and 3 at 2.43 Å), 3 Sc at 2.89 Å and 3 W at 2.89 Å [icosahedron]", "Fe2": "6 Fe (3 at 2.49 and 3 at 2.50 Å) and 6 Sc at 2.89 Å [icosahedron]", "Fe3": "6 Fe at 2.42 to 2.49 Å, 4 Sc (1 at 2.83, 2 at 2.90 and 1 at 2.92 Å) and 2 W at 2.86 Å [icosahedron]", "Fe4": "6 Fe at 2.43 to 2.50 Å, 1 W at 2.84 Å and 5 Sc (2 at 2.86, 2 at 2.91 and 1 at 2.95 Å) [icosahedron]"}, "lowest_mixture_of_other_formulas": [{"formula": "ScFe2", "space_group": "Fd-3m", "share_of_atoms": 0.477, "formation_energy_eV_per_atom": -0.164, "structure_is_from": "the Materials Project"}, {"formula": "Sc6Fe23", "space_group": "Fm-3m", "share_of_atoms": 0.439, "formation_energy_eV_per_atom": -0.105, "structure_is_by_analogy": true}, {"formula": "W", "share_of_atoms": 0.083}], "energy_above_that_mixture_meV_per_atom": 61}, "run_times": {"relaxation_and_ground_state": ["The learned potential PET-OMat, first guess at the structure, which DFT may not use (12 atoms): 10 s on 4 vCPUs (AMD EPYC).", "r²SCAN single point, 2 runs (12 atoms, spin-polarised): 35 s (64 k-points) and 66 s (196 k-points, light settings) on 4 vCPUs (AMD EPYC).", "r²SCAN relaxation, 4 runs (spin-polarised): from 23 s (12 atoms, 256 k-points, 6 steps) to 40 s (24 atoms, 128 k-points, 5 steps) on 16 vCPUs (AMD EPYC), summing to 2.0 min.", "r²SCAN single point, 10 runs (12 atoms, light settings): from 16 s (196 k-points) to 53 s (196 k-points, spin-polarised) on 4 vCPUs (AMD EPYC), summing to 5.2 min.", "r²SCAN single point, 16 runs (spin-polarised): from 17 s (24 atoms, 98 k-points, light settings) to 51 s (24 atoms, 256 k-points) on 16 vCPUs (AMD EPYC), summing to 7.5 min.", "r²SCAN single point with band energies (12 atoms, 500 k-points, bands at 150 k-points, spin-polarised): 39 s on 16 vCPUs (AMD EPYC).", "r²SCAN single point with density of states (12 atoms, 108 k-points, 864-point k-mesh for the density of states, spin-polarised): 18 s on 16 vCPUs (AMD EPYC).", "r²SCAN+SOC single point with density of states (12 atoms, 108 k-points, 864-point k-mesh for the density of states): 42 s on 16 vCPUs (AMD EPYC).", "Together these used 3.5 vCPU-hours."]}}